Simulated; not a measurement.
{"material": "amorphous Sn₇₅Ga₁₃Zn₁₂ oxide", "nominal_atomic_percent": {"Ga": 4.62, "O": 64.48, "Sn": 26.64, "Zn": 4.26}, "how_its_cells_were_made": "The learned potential PET-MAD-S 1.6 cooled 6 melts of about 100 atoms (starting temperature 3100 to 3600 K) at 68 to 220 K/ps, with its pressure corrected to DFT's, to 45% of their starting temperature, and then to 300 K in a few ps. VASP, in r²SCAN+rVV10 without spin, then relaxed each glass's atoms and volume at 0 K. Springs kept the hot anions from pairing. So fast a quench leaves more disorder than a real glass has, and the composition may really crystallise or unmix.", "cell": "Number 4 of 6. One cell's values scatter about the glass's.", "atoms_in_the_cell": {"Ga": 4, "O": 64, "Sn": 27, "Zn": 4}, "structure": {"method": "A learned potential's quench, last relaxed in r²SCAN+rVV10 by our DFT code.", "cubic_cell_side_angstrom": 10.742, "positions_angstrom": {"Ga": [[4.23, 1.25, 10.3], [8.03, 8.31, 2.62], [1.92, 10.13, 5.12], [1.06, 0.82, 1.32]], "O": [[2.29, 8.53, 9.08], [0.27, 6.53, 5.0], [10.53, 1.89, 0.26], [6.54, 5.28, 3.66], [2.37, 3.73, 0.86], [0.18, 8.36, 3.19], [1.1, 1.6, 5.64], [6.93, 9.69, 9.14], [8.68, 10.53, 7.42], [2.68, 10.54, 6.79], [10.72, 7.03, 10.21], [7.9, 8.06, 6.46], [8.33, 1.56, 9.54], [0.45, 4.15, 10.03], [2.89, 1.06, 1.07], [6.8, 2.38, 6.86], [4.28, 10.21, 9.82], [2.88, 1.93, 9.22], [1.65, 4.23, 4.64], [9.2, 4.58, 1.38], [9.64, 2.85, 7.13], [2.32, 6.6, 6.76], [4.53, 9.35, 1.58], [8.24, 1.73, 2.01], [9.13, 3.89, 3.93], [8.9, 1.37, 5.1], [10.37, 8.23, 7.48], [5.15, 5.86, 6.42], [1.4, 9.92, 0.45], [4.24, 5.57, 1.51], [3.68, 2.24, 5.83], [2.61, 8.51, 4.66], [0.46, 1.22, 8.25], [4.0, 2.65, 3.2], [4.46, 3.75, 10.16], [10.17, 10.57, 1.93], [5.75, 1.82, 9.2], [5.49, 0.17, 3.99], [9.18, 7.41, 1.46], [2.55, 0.4, 3.7], [2.84, 5.88, 9.21], [2.02, 7.63, 1.39], [7.81, 7.38, 9.77], [8.15, 5.08, 6.35], [8.49, 4.23, 9.6], [2.03, 3.7, 7.57], [7.5, 9.85, 1.26], [0.07, 9.94, 5.45], [5.26, 1.66, 1.11], [6.72, 2.79, 4.28], [6.56, 7.51, 1.77], [6.47, 4.01, 1.06], [8.28, 9.51, 4.04], [5.67, 7.78, 4.57], [4.76, 7.63, 10.22], [0.02, 5.54, 7.83], [6.23, 5.36, 8.85], [4.62, 8.13, 7.38], [8.49, 7.0, 4.1], [0.82, 2.28, 2.65], [0.65, 5.52, 2.44], [9.61, 9.62, 10.18], [5.85, 10.71, 6.57], [3.48, 6.27, 3.94]], "Sn": [[1.09, 5.05, 6.29], [5.5, 1.63, 5.38], [3.89, 7.3, 5.68], [6.98, 6.35, 5.5], [8.71, 8.75, 8.5], [5.22, 6.52, 2.85], [6.98, 0.71, 8.09], [9.75, 8.21, 5.27], [6.28, 8.76, 0.11], [0.42, 3.82, 1.39], [4.36, 3.61, 1.46], [9.02, 6.0, 10.62], [8.84, 0.49, 0.48], [0.03, 8.59, 1.05], [10.16, 0.84, 6.53], [2.49, 3.96, 9.58], [7.66, 3.57, 2.59], [1.08, 7.1, 8.48], [6.49, 3.65, 9.75], [2.3, 1.7, 7.32], [3.11, 8.84, 0.17], [1.69, 7.04, 3.32], [9.98, 2.78, 9.13], [4.26, 0.46, 2.46], [4.68, 6.45, 8.53], [2.23, 2.42, 4.15], [8.25, 3.24, 5.67]], "Zn": [[8.98, 0.53, 3.41], [3.69, 9.62, 8.08], [6.63, 9.52, 5.19], [9.78, 5.66, 3.53]]}}, "density": {"method": "The volume that VASP's r²SCAN+rVV10 gave after the learned potential's quench.", "known_error": "It was 4% from the measured density (root mean square) in 45 oxide glasses and dense films.", "g_per_cm3": 6.39}, "thermal_conductivity": {"method": "Calculated by the harmonic theory of Allen and Feldman, in r²SCAN+rVV10 without spin, by our plane-wave PAW DFT code. That relaxed the cell's atoms again at its volume, to 0.003 eV/Å, and found its force constants by perturbation theory, at 500 eV and Γ. They were interpolated to 4×4×4 wavevectors, with the long-ranged forces of the Born charges. A mode's diffusivity sums its couplings to the others by the heat flux, and we gave that sum's delta function a Gaussian's standard deviation of 1.1 meV, which is four spacings of the lower half of the modes. The modes have Bose–Einstein statistics, and the structure is frozen at every temperature. Anharmonicity, the long free paths of sound waves, any electrons' heat and a film's interfaces are left out.", "known_error": "It usually reads low, and it failed its check on films. For about 55 bulk oxide glasses at room temperature, it gave a median 0.8 of the measured value, and 0.65 to 1.1 for eight in ten. About a quarter of those were measured as diffusivities, which we multiplied by our own heat capacities. For 19 oxide and nitride films the median was 0.8 too, but that range was 0.5 to 1.6, and it predicted the changes between one laboratory's films no better than assuming none. In–Zn and In–Ga–Zn oxides read 0.45 to 0.75, and no oxide of Hf or Zr could be checked. Other temperatures are nearly unchecked, and the cold values can be much lower still, as Si₃N₄'s was at 100 K.", "at_300_k_w_per_m_k": 0.786, "along_x_y_and_z_at_300_k_w_per_m_k": [0.753, 0.778, 0.828], "by_temperature_w_per_m_k": {"100 K": 0.419, "150 K": 0.563, "200 K": 0.664, "250 K": 0.736, "300 K": 0.786, "400 K": 0.848, "500 K": 0.883, "600 K": 0.903}}, "dielectric_response": {"method": "Perturbation theory in r²SCAN+rVV10 by our DFT code, on a shifted 2×2×2 mesh, with the ions' part from the harmonic modes at Γ. One soft mode can dominate that part in a cell.", "known_error": "These weren't themselves checked against measurements. In 356 oxide cells both constants were a median 2% above those of a method in VASP, whose static constant erred by about 25% against measured oxides. That one was 1.6 to 1.8 times too high for five of nine films with much La or Zr, and only 0.4 to 0.6 of the four highest measured constants, those of Nb₂O₅, SrTa₂O₆, LaLuO₃ and a bismuth borate.", "electronic_dielectric_constant": 4.25, "static_dielectric_constant": 15.1, "mean_born_charges_e": {"Ga": 3.11, "O": -2.06, "Sn": 4.1, "Zn": 2.22}}, "notes_on_the_results": {"remarks": ["1 of the 6 melts showed Bragg peaks at first, and ended amorphous only when cooled again, faster."]}, "run_times": ["r²SCAN+rVV10 relaxation, perturbation theory with a field and Allen–Feldman sums in our DFT code (99 atoms): 642 s on 16 vCPUs (AMD EPYC)."]}